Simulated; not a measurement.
{"formula": "Rb4CeNp3S8", "space_group": "R-3m", "property": "effective masses", "method": {"name": "r²SCAN+rVV10 without spin–orbit coupling or phonons, as the bare bands' conductivity masses, averaged over each edge's carriers at 300 K", "program": "The DFT code and BoltzTraP2 26.3.1"}, "notes": ["A carrier's mass is the harmonic mean over directions.", "The distance to the next band is the least at one k-point, among the states within 0.1 eV of the edge.", "A density-of-states mass is that of one band with both spins which would hold as many carriers.", "The moments are held in their order, which a real crystal may have lost at 300 K. Another order, even of nearly the same energy, can halve or double a heavy mass.", "Values are capped at 50 mₑ. A heavier mass is only rough, and the interpolation's noise can make it far too light.", "The calculated cell is nearly 4 copies of a smaller one. That folds the bands, so the next band can be the same one, brought from another wavevector.", "In reality an actinide's 5f bands are much changed by spin–orbit coupling and by correlation, which are left out, so the figures for any edge that is made of them are only a rough guide.", "The remaining notes are on the crystal's structure and ground state.", "r²SCAN leaves the 4f electron of trivalent Ce at the Fermi level, which can make an insulator a metal. A partly filled 4f shell has several states in r²SCAN, and a calculation can end in one that is up to 0.1 eV per atom above the lowest.", "A partly filled 5f shell has several states in r²SCAN, and a calculation can end in one that is up to 0.1 eV per atom above the lowest, with another gap and another ranking of the magnetic orders.", "The ground state's moments on neptunium are the spins alone, without the orbital moments that spin–orbit coupling brings. The real moments on neptunium, and their order, may be quite different, or they may vanish.", "r²SCAN puts the filled 5f levels of neptunium too high and the empty ones too low, so the real gap may be much wider than r²SCAN's.", "The ground state's two gaps alone don't show whether spin–orbit coupling has inverted the bands.", "With spin–orbit coupling a gap in r²SCAN+rVV10 is usually too narrow, unless the bands are inverted, so it needn't be nearer the real one than the gap without.", "r²SCAN+rVV10 can choose the wrong magnetic order, or give one to a crystal that really has none."], "caution": "Some of these results are doubtful; see the notes after them.", "structure": {"cell": {"a": 8.382, "c": 22.771}, "sites": [["Rb", "3a", 0, 0, 0], ["Rb", "9e", 0.5, 0, 0], ["Ce", "3b", 0, 0, 0.5], ["Np", "9d", 0.5, 0, 0.5], ["S", "6c", 0, 0, 0.2319], ["S", "18h", 0.1651, 0.8349, 0.1007]], "relaxed_in": "r²SCAN+rVV10", "starting_structure": "a calculated one from the Alexandria database"}, "values": {"electron_mass_mₑ": 0.56, "electron_masses_by_direction_mₑ": {"in the ab plane": 0.5, "along c": 0.77}, "electron_density_of_states_mass_mₑ": 0.59, "effective_density_of_conduction_states_at_300_K_per_cm3": 1.1e+19, "distance_to_the_next_conduction_band_of_its_spin_eV": 0.0, "distance_to_the_conduction_bottom_of_the_other_spin_eV": 0.42, "hole_mass_mₑ": "over 50", "hole_masses_by_direction_mₑ": {"in the ab plane": "over 50", "along c": "over 50"}, "hole_density_of_states_mass_mₑ": 16, "effective_density_of_valence_states_at_300_K_per_cm3": 1.6e+21, "distance_to_the_next_valence_band_of_its_spin_eV": 0.14, "distance_to_the_valence_top_of_the_other_spin_eV": 2.31}, "ground_state": {"method": "r²SCAN+rVV10", "program": "dft", "energy_above_hull_meV_per_atom": 0, "magnetic_order": "ferromagnetic", "kind_of_order_is_decided_in_this_method": false}, "notes_on_the_results": {"notes": ["Spin–orbit coupling, which is left out, takes much of r²SCAN+rVV10's gap, so the real masses may be far from these, and even several times lighter.", "Two bands of one spin meet at the conduction bottom, to within 5 meV.", "Holes: 120 mₑ in the ab plane and 1900 along c, with a harmonic mean of 180. Their density-of-states mass, that of one band with both spins which would hold as many carriers as all their valleys do, is 16.0 mₑ. At the edge's own wavevector, the next band of its spin lies 0.54 eV lower. Among the states within 0.1 eV of the edge, that vertical distance falls to about 0.14 eV. The other spin's edge lies about 2.31 eV lower.", "The gap of these bands, 0.50 eV, is well under HSE06's, 1.52, so their edges may be other states than the real ones, or have other shapes.", "The conduction band may be cerium's 4f, which r²SCAN misplaces.", "The remaining notes are on the crystal's structure and ground state.", "The magnetic order is undecided, since the lowest states are too close to rank with confidence.", "The gap depends on the order: in r²SCAN+rVV10 and on the same k-points, another state, with opposed spins and no net moment, has a gap that is 0.08 eV wider."], "on_the_method": {"known_error": "We have no test on magnets or on bands as narrow as its holes', whose masses depend strongly on the functional, and whose real carriers often hop as small polarons."}}, "run_times": {"this_property": ["r²SCAN+rVV10 single point with band energies, 7 runs (16 atoms, 8×8×8 k-mesh, spin-polarised): from 14 min (bands at 1 k-point) to 22 min (bands at 124 k-points) on 16 vCPUs (Intel Xeon), summing to 2.0 h.", "BoltzTraP2, band interpolation and Boltzmann transport (16 atoms, 12 bands, 289 irreducible k-points): 9 s on 4 vCPUs (Intel Xeon).", "Together these used 32 vCPU-hours."]}}